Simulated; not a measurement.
{"formula": "InMoO4", "space_group": "Cmmm", "property": "surface energy and band edges", "of": {"face": "(1 3 0)", "terminations": ["O, with In at 0.11 Å and O at 0.57 Å beneath it as cut", "O, with O at 0.57 Å beneath it as cut"]}, "method": {"name": "r²SCAN+U (U = 2.7 eV on Mo) on a slab", "program": "dft"}, "notes": ["Those differ slightly, which adds to the error of any difference between the runs, and can by itself fail a check.", "The cut isn't flat, but goes round some atoms.", "The cut breaks 14.8 In–O (2.15 Å) bonds per nm², for the two new faces together.", "The slab's two sides differ, so its energy and stress are their means, and any pair of numbers is in the order of the terminations.", "With a U, the d or f electrons at a face may have several states, and no other was sought.", "The slab is bare and stoichiometric. A learned potential (PET-OMat) chose its cut.", "The remaining notes are on the crystal's structure and ground state.", "The gap in r²SCAN+U may be too narrow, but a U on Mo or W can also open a gap in a crystal that is really a metal.", "r²SCAN+U can choose the wrong magnetic order, or give one to a crystal that really has none.", "A U can give moments to a compound with one d electron that really has none, as it does the metal SrVO₃, and VO₂, whose ions really pair."], "caution": "Some of these results are doubtful; see the notes after them.", "structure": {"cell": {"a": 6.645, "b": 6.781, "c": 3.209}, "sites": [["In", "2a", 0, 0, 0], ["Mo", "2c", 0.5, 0, 0.5], ["O", "4h", 0.2156, 0, 0.5], ["O", "4i", 0, 0.3165, 0]], "relaxed_in": "r²SCAN+U (U = 2.7 eV on Mo)", "starting_structure": "a calculated one from the Alexandria database", "slab": {"atoms": 96, "thickness_A": 17.1, "surface_cell": {"a": 6.42, "b": 10.53, "gamma": 90.0}}}, "values": {"mean_surface_energy_J_per_m2": null, "ionisation_energy_eV": null, "electron_affinity_eV": null}, "ground_state": {"method": "r²SCAN+U", "program": "dft", "energy_above_hull_meV_per_atom": 8, "magnetic_order": "ferromagnetic", "kind_of_order_is_decided_in_this_method": false}, "notes_on_the_results": {"notes": ["As cut, the slab has an electric field inside, from a polar cut or from charge that passes between its sides, and it wasn't relaxed. Another termination of this face needn't have one. Such a field tilts a slab's levels, and makes its energy depend on its thickness. So its figures are unreliable, and none is given as a value.", "The remaining notes are on the crystal's structure and ground state.", "The magnetic order is undecided, since the lowest states are too close to rank with confidence.", "The gap depends on the order: in r²SCAN+U and on the same k-points, another state, with opposed spins and no net moment, has a gap that is 0.22 eV wider.", "A U works against bonds between atoms of Mo or W, and favours moments in their place: in our tests with r²SCAN, it removed the pairs of MoO₂'s measured structure, and took the real La₂Mo₂O₇ from 9 to 67 meV per atom above the hull. Here such atoms have moments and lie near enough to bond, so those moments, the structure and any gap may be false, and the crystal may seem more stable than it is."], "on_the_method": {"known_error": "None applies, since it gives no value."}}, "run_times": {"this_property": ["The learned potential PET-OMat, first guess at the structure, which DFT may not use (6 atoms): 7 s on 4 vCPUs (AMD EPYC).", "The learned potential PET-OMat, screening and relaxations of candidate slabs, 4 runs (at most 96 atoms): from 43 s (1 face) to 4.1 min (13 faces) on 16 vCPUs, summing to 7.6 min.", "r²SCAN+U relaxation in a fixed cell, 11 runs (spin-polarised): from 14 s (6 atoms, 200 k-points, 5 steps) to 5.9 min (72 atoms, 16 k-points, cell with vacuum, 11 steps) on 16 vCPUs (AMD EPYC), summing to 15 min.", "r²SCAN+U single point, 6 runs (spin-polarised): from 7 s (6 atoms, 168 k-points) to 23 s (12 atoms, 96 k-points) on 4 vCPUs (AMD EPYC), summing to 90 s.", "r²SCAN+U single point, 11 runs (spin-polarised): from 14 s (24 atoms, 9 k-points, cell with vacuum) to 5.1 min (96 atoms, 8 k-points, cell with vacuum) on 16 vCPUs (AMD EPYC), summing to 16 min.", "r²SCAN+U single point (96 atoms, 54 k-points, spin-polarised, cell with vacuum): 11 min on 32 vCPUs (AMD EPYC).", "r²SCAN+U single point with band energies, 3 runs (spin-polarised, cell with vacuum): from 1.8 min (36 atoms, 20 k-points, bands at 38 k-points) to 3.9 min (72 atoms, 25 k-points, bands at 20 k-points) on 16 vCPUs (AMD EPYC), summing to 8.4 min.", "r²SCAN+U single point with band energies (6 atoms, 147 k-points, bands at 1 k-point, spin-polarised): 6 s on 4 vCPUs (AMD EPYC).", "HSE06 single point with band energies (6 atoms, 147 k-points, bands at 4 k-points, spin-polarised): 16 s on 16 vCPUs (AMD EPYC).", "PBEsol+U single point, 2 runs (6 atoms, 45 k-points, spin-polarised): 3 to 5 s each on 4 vCPUs.", "PBEsol+U search for the lowest filling of the orbitals (6 atoms, 45 k-points, spin-polarised, light settings): 4 s on 4 vCPUs (Intel Xeon 6975P-C).", "HSE06 single point with band energies (6 atoms, 147 k-points, bands at 4 k-points, spin-polarised): 60 s on 16 vCPUs (AMD EPYC).", "HSE06 single point, 3 runs (spin-polarised, cell with vacuum): from 9.1 min (24 atoms, 9 k-points) to 42 min (48 atoms, 9 k-points) on 16 vCPUs (AMD EPYC), summing to 91 min.", "Together these used 43 vCPU-hours.", "These runs were for 4 cuts of its faces together."]}}